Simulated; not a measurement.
{"formula": "ZnBr2", "space_group": "I4_1/acd", "property": "relaxed structure and ground state", "method": {"name": "PBE+D3", "program": "dft", "in_general": "The crystal is relaxed with density functional theory in a plane-wave PAW code, using PBE+D3, with spin. That is PBE, a GGA functional, with the D3(BJ) correction for dispersion forces. DFT starts from a learned potential's guess (PET-MAD or PET-OMat) where that lies near the starting structure, and from the starting structure too where the guess goes far. A few collinear magnetic orders are tried wherever a moment survives, and the relaxation keeps the starting symmetry unless such an order lowers it. All this is at 0 K, for perfectly ordered crystals, without zero-point energy, spin–orbit coupling or a Hubbard U."}, "structure": {"origin_choice": 2, "cell": {"a": 11.274, "c": 21.922}, "sites": [["Zn", "32g", 0.1159, 0.1245, 0.3127], ["Br", "16d", 0, 0.25, 0.0046], ["Br", "16e", 0.2436, 0, 0.25], ["Br", "32g", 0.0081, -0.0018, 0.8755]], "relaxed_in": "PBE+D3", "starting_structure": "a measured one from the Crystallography Open Database", "before_relaxation": {"space_group": "I4_1/acd", "origin_choice": 2, "cell": {"a": 11.389, "c": 21.773}, "sites": [["Zn", "32g", 0.1112, 0.1243, 0.3123], ["Br", "16d", 0, 0.25, 0.0043], ["Br", "16e", 0.2366, 0, 0.25], ["Br", "32g", 0.0135, 0.0028, 0.8754]]}}, "values": {"volume_Å3_per_atom": 29.02, "density_g_per_cm3": 4.29, "formation_energy_eV_per_atom": -0.847, "band_gap_eV": 3.13, "least_direct_gap_eV": 3.13, "magnetic_order": "none"}, "measured": ["Measured at an unlisted temperature: a = 11.389 Å and c = 21.773 Å (Zeitschrift für Kristallographie 166, 189, 1984; COD 8104393). The relaxed volume is 1.3% smaller. In the measured cell, the relaxed fractional coordinates put every atom within 0.09 Å of its measured place."], "notes_on_the_results": {"notes": ["Relaxed ZnBr₂: space group I4_1/acd, 48 atoms in the primitive cell, 29.02 Å³ per atom, 4.29 g/cm³", "Neighbours: Zn has 4 Br (1 at 2.42, 1 at 2.43 and 2 at 2.44 Å) [ZnBr₄ tetrahedron, angles 105 to 112°]. Br1 has 2 Zn at 2.43 Å (105° apart). Br2 has 2 Zn at 2.44 Å (108° apart). Br3 has 2 Zn at 2.42 and 2.44 Å (105° apart). The shortest Zn–Zn distance is 3.85 Å.", "DFT ends in this structure both from the starting structure and from a learned potential's guess.", "Formation energy: −0.847 eV per atom, from hcp Zn (space group P6_3/mmc) and solid Br₂ (space group Cmce).", "Magnetism: no moments survive from a start with parallel spins.", "Band gap (PBE+D3): 3.13 eV, direct, at Γ."]}, "run_times": {"this_calculation": ["The learned potential PET-MAD, first guess at the structure, which DFT may not use (48 atoms): 23 s on 4 vCPUs (AMD EPYC).", "PBE+D3 single point, 2 runs (48 atoms, 2×2×2 k-mesh, spin-polarised): 72 to 76 s each on 4 vCPUs (Intel Xeon).", "PBE+D3 single point (48 atoms, 32 k-points): 34 s on 16 vCPUs (Intel Xeon).", "PBE+D3 relaxation, 2 runs (48 atoms): 22 s (2×2×2 k-mesh, 6 steps) and 22 s (9 k-points, 4 steps) on 16 vCPUs (Intel Xeon).", "PBE+D3 single point with band energies (48 atoms, 2×2×2 k-mesh, bands at 20 k-points): 28 s on 16 vCPUs (Intel Xeon).", "PBE+D3 single point with band energies (48 atoms, 2×2×2 k-mesh, bands at 3 k-points): 35 s on 4 vCPUs (Intel Xeon).", "s-dftd3, D3 dispersion energies at several volumes (48 atoms): 1 s on 4 vCPUs (AMD EPYC).", "Together these used 42 vCPU-minutes."]}}